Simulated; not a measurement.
{"formula": "Cr2GaC", "space_group": "R3m", "property": "altermagnetism and spin splitting", "method": {"name": "r²SCAN", "program": "dft", "known_error": "Its classing of a given order agreed with a second analysis for all 137 antiferromagnets in our tests, so it is as sure as the calculated order and structure."}, "notes": ["The remaining notes are on the crystal's structure and ground state.", "r²SCAN puts the magnetic metals Cr, Fe and Co too low in energy beside many of their compounds, so one that has been made can seem unstable, most of all where that element is among its competing phases.", "A non-collinear magnetic order, of which none was calculated, may be lower.", "r²SCAN can give a metal moments that are too large, or that the real one lacks, and can choose the wrong order."], "caution": "The crystal's structure or ground state is in some doubt; see the notes after the results.", "structure": {"cell": {"a": 2.866, "c": 19.238}, "sites": [["Cr", "3a", 0, 0, 0], ["Cr", "3a", 0, 0, 0.2167], ["Ga", "3a", 0, 0, 0.4415], ["C", "3a", 0, 0, 0.6086]], "relaxed_in": "r²SCAN", "starting_structure": "a calculated one from the Alexandria database"}, "values": {"is_altermagnet": false, "largest_spin_moment_within_a_sphere_μB": 1.64}, "ground_state": {"method": "r²SCAN", "program": "dft", "energy_above_hull_meV_per_atom": 31, "magnetic_order": "antiferromagnetic"}, "notes_on_the_results": {"notes": ["In the calculated order, spins are opposed in 1/3 of the Cr1–Cr2 pairs at 2.79 Å and in 2/3 of the Cr1–Cr1 pairs at 2.87 Å. An element's sites are numbered as they come in the structure. The real crystal's pattern can be another.", "It isn't an altermagnet, since a translation takes one spin's atoms to the other's, which makes the two spins' bands the same at every k-point. None of the orders that were searched is one.", "The remaining notes are on the crystal's structure and ground state.", "The crystal lies 31 meV per atom above another structure of this formula, one from the Materials Project in space group P6_3/mmc.", "In its magnetic order, a distortion strains the crystal by up to 0.7% and shifts atoms by up to 0.04 Å, which is averaged out in the structure that is given."]}}